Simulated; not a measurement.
{"formula": "Tl3BiCl6", "space_group": "P4_2/m", "property": "band gap", "method": {"name": "HSE06, without phonons or spin–orbit coupling, but for the values that name the coupling", "program": "dft", "known_error": "In our tests on ten halides of Tl or Pb, HSE06 without spin–orbit coupling missed the measured gap by 0.3 eV on average, either way."}, "notes": ["The change that spin–orbit coupling makes to the gap is from HSE06 made self-consistent with it.", "In our tests on five halides of Tl or Pb, HSE06's gap with the coupling was 0.4 to 1.0 eV narrower than the measured one."], "values": {"band_gap_eV": 3.52, "gap_type": "indirect", "valence_top_at": "X", "conduction_bottom_at": "Γ", "least_direct_gap_eV": 3.7, "least_direct_gap_at": "Γ", "band_gap_with_spin_orbit_eV": 2.86, "least_direct_gap_with_spin_orbit_eV": 2.97}, "structure": {"cell": {"a": 8.875, "c": 7.368}, "sites": [["Tl", "2a", 0, 0, 0], ["Tl", "4j", 0.4166, 0.2327, 0], ["Bi", "2c", 0, 0.5, 0], ["Cl", "4j", 0.2982, 0.5659, 0], ["Cl", "8k", 0.0676, 0.294, 0.2573]], "relaxed_in": "r²SCAN+rVV10", "starting_structure": "a calculated one from the Materials Project"}, "ground_state": {"method": "r²SCAN+rVV10", "program": "dft", "energy_above_hull_meV_per_atom": 11, "band_gap_eV": 3.11, "band_gap_with_spin_orbit_eV": 2.44, "magnetic_order": "none"}, "run_times": {"this_property": ["HSE06 single point with band energies, 2 runs (20 atoms): 26 s (8 k-points, bands at 1 k-point) and 39 s (3×3×3 k-mesh, bands at 6 k-points) on 16 vCPUs (AMD EPYC).", "HSE06+SOC single point with band energies (20 atoms, 8 k-points, bands at 1 k-point): 98 s on 32 vCPUs (Intel Xeon).", "Together these used 70 vCPU-minutes."]}}